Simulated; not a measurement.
{"formula": "Fe3Pd3Pt2", "space_group": "Cmmm", "property": "Bader charges", "method": {"name": "r²SCAN, with Bader's analysis of the density", "program": "our DFT code", "known_error": "In our tests on over 100 crystals, our DFT code's and VASP's mean charges of an element differed by 0.01 e in the median, and by about 0.3 e at most, in perchlorates, where our DFT code's match a calculation with all the electrons."}, "notes": ["Sites are numbered by element in the order of the structure's list, and are given only where an element's atoms differ by 0.05 e or more.", "A Bader charge is not an oxidation state: in a salt it's usually smaller, and in an alloy it also counts how the atoms share the space.", "Our own script averages the atoms' charges, and gives any maximum of the density on a bond between two like atoms of a non-metal or metalloid to those atoms.", "Electrons between the atoms, as in an electride, count as an atom's unless the density has a maximum there.", "The values leave out spin–orbit coupling.", "The remaining notes are on the crystal's structure and ground state.", "r²SCAN puts the magnetic metals Cr, Fe and Co too low in energy beside many of their compounds, so one that has been made can seem unstable, most of all where that element is among its competing phases.", "r²SCAN can give a metal moments that are too large, or that the real one lacks, and can choose the wrong order."], "structure": {"cell": {"a": 7.557, "b": 7.881, "c": 3.808}, "sites": [["Fe", "2a", 0, 0, 0], ["Fe", "4j", 0, 0.2534, 0.5], ["Pd", "2b", 0.5, 0, 0], ["Pd", "4h", 0.2373, 0, 0.5], ["Pt", "4e", 0.25, 0.25, 0]], "relaxed_in": "r²SCAN", "starting_structure": "a calculated one from the Open Quantum Materials Database"}, "values": {"mean_charges_e": {"Fe": 0.78, "Pd": -0.28, "Pt": -0.74}, "charges_of_unlike_sites_e": {"Fe1": 0.69, "Fe2": 0.82, "Pd1": -0.19, "Pd2": -0.33}, "mean_basin_volumes_Å3": {"Fe": 10.5, "Pd": 15.2, "Pt": 18.2}}, "ground_state": {"method": "r²SCAN", "program": "our DFT code", "energy_above_hull_meV_per_atom": 25, "magnetic_order": "ferromagnetic"}, "run_times": {"this_property": ["Our DFT code, r²SCAN single point with Bader charges (8 atoms, 800 k-points, spin-polarised): 55 s on 16 vCPUs (Intel Xeon)."]}}